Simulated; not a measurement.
{"material": "Ti(0001) on HfO₂(210) (polar orthorhombic hafnia structure)", "family": "metal films on ceramics with which they would react", "design": {"metal": "Ti(0001)", "substrate": "o-HfO2(210)"}, "interface": "Ti(0001) on HfO₂(210) (polar orthorhombic hafnia structure)", "metal_structure": "hcp", "model": "A clean film on a clean face, at 0 K. It is strained to a common cell with at least six of its atoms to a layer, and never to a smaller one or a multiple of that, even where the two lattices match, so it usually meets the face at many different sites. The work of adhesion is the work to part them, or twice the metal's surface energy if that is less. The contact angle follows from it by the Young–Dupré equation.", "method": "r²SCAN+rVV10 with PAW at 450 eV, in the DFT code. The learned potential PET-MAD searched for the face's reconstruction and the film's placing, and DFT relaxed the lowest that it found, with the ceramic's lower half held and the film's outer layers rigid. There is no dipole correction. Each material's crystal and surface energy, and an insulator's band edges, were calculated once beforehand, and aren't among this design's timed runs.", "check_against_measurements": {"summary": "This method failed its check. On 45 pairs that would react, changes in the work of adhesion were 1.3 J/m² from those of liquid drops, mostly read at second hand, where 0.45 was allowed and predicting none gives 0.94. Under half of the large changes had the right sign. The drops' works were divided by 0.78, for temperature. A real drop lies on the products of its reaction, while this film lies on the unreacted crystal. The angle was not scored, and the height and any barrier are unchecked.", "properties": {}}, "caution": "Some of these results are doubtful; see the notes after them.", "work_of_adhesion_J_per_m2": 2.61, "work_to_part_J_per_m2": 2.61, "work_to_part_before_sides_relax_J_per_m2": 3.9, "work_to_part_by_PET_MAD_J_per_m2": 2.3, "given_back_as_sides_relax_J_per_m2": {"film": 0.37, "ceramic": 0.92}, "contact_angle_degrees": 85, "metal_surface_energy_J_per_m2": 2.4, "ceramic_surface_energy_mean_of_both_faces_J_per_m2": 1.91, "first_layer_above_highest_ceramic_atom_angstrom": 1.34, "first_layer_to_nearest_ceramic_atom": {"Ti–O": {"least_angstrom": 2.04, "mean_angstrom": 2.35, "film_atoms": 8, "film_atoms_near_the_least": 7, "near_means_within_angstrom": 0.35}, "Ti–Hf": {"least_angstrom": 2.7, "mean_angstrom": 3.02, "film_atoms": 8, "film_atoms_near_the_least": 5, "near_means_within_angstrom": 0.35}}, "in_the_top_angstrom_of_a_cell_of_the_bare_face": "4 O and 2 Hf", "area_angstrom2": 57.1, "film_principal_strains": [-0.0053, -0.0337], "angle_as_laid_between_film_shortest_in_plane_bond_and_face_shortest_repeat_degrees": 29.3, "k_mesh": [5, 2, 1], "electron_barrier_with_HSE06_edges_eV": 1.64, "ceramic_HSE06_gap_on_its_mesh_eV": 6.14, "barrier_range_over_the_middle_atoms_eV": 0.49, "barrier_definition": "The bulk's HSE06 conduction edge, lined up on the electrostatic potential at the slab's middle atoms, less the slab's r²SCAN+rVV10 Fermi level. The range is the span of those atoms' line-ups. That span is between single sites of a thin, relaxed slab, and isn't the mean's error. In 173 test designs the innermost atoms alone moved the mean by at most about 0.25 eV.", "bulk_HSE06_and_r2SCAN_edges_seconds_on_16_CPUs": 103, "crystals": ["HfO₂ is indexed in Pca21, with a = 5.230 Å, b = 5.018 Å, c = 5.045 Å, as DFT relaxed it. It started from the Materials Project's entry mp-685097, which PET-MAD relaxed first."], "structure_relaxed_by_PET_MAD": {"cell_angstrom": [[0.0, 5.045, 0.0], [-11.317, 0.0, 0.0], [0.0, 0.0, 28.486]], "elements": ["O", "Hf", "Hf", "O", "O", "O", "O", "O", "O", "Hf", "Hf", "O", "O", "Hf", "Hf", "O", "O", "O", "O", "O", "O", "Hf", "Hf", "O", "O", "Hf", "Hf", "O", "O", "O", "O", "O", "O", "Hf", "Hf", "O", "O", "Hf", "Hf", "O", "O", "O", "O", "O", "O", "Hf", "Hf", "O", "Ti", "Ti", "Ti", "Ti", "Ti", "Ti", "Ti", "Ti", "Ti", "Ti", "Ti", "Ti", "Ti", "Ti", "Ti", "Ti", "Ti", "Ti", "Ti", "Ti", "Ti", "Ti", "Ti", "Ti", "Ti", "Ti", "Ti", "Ti", "Ti", "Ti", "Ti", "Ti"], "positions_angstrom": [[-1.118, 0.884, 5.508], [-11.105, 2.067, 6.302], [-5.376, 0.134, 6.146], [-6.917, 1.157, 5.5], [-3.79, 1.349, 6.277], [-3.675, 3.916, 6.505], [-9.489, 0.938, 6.467], [-9.478, 3.449, 6.583], [-6.132, 3.438, 6.861], [-7.842, 2.287, 6.874], [-2.191, 0.112, 7.008], [-0.951, 3.43, 7.223], [-5.636, 0.897, 7.959], [-4.301, 2.605, 7.928], [-9.731, 4.888, 8.193], [-0.27, 0.979, 8.012], [-8.145, 1.214, 8.583], [-8.065, 3.75, 8.79], [-2.804, 1.268, 8.686], [-2.764, 3.77, 8.994], [-10.512, 3.242, 9.258], [-1.077, 2.526, 9.221], [-6.578, 0.004, 9.523], [-5.469, 3.215, 9.529], [-9.956, 0.709, 10.238], [-8.823, 2.485, 10.278], [-2.972, 0.044, 10.513], [-4.867, 0.75, 10.578], [-1.299, 1.251, 10.82], [-1.248, 3.774, 11.051], [-7.302, 1.225, 11.124], [-7.237, 3.758, 11.283], [-3.741, 3.413, 11.825], [-5.614, 2.47, 11.556], [-10.995, -0.049, 11.786], [-9.8, 3.26, 11.904], [-3.016, 0.809, 12.565], [-1.88, 2.517, 12.588], [-7.434, 5.006, 12.972], [-9.307, 0.678, 12.933], [-5.68, 1.079, 13.256], [-5.959, 3.555, 13.49], [-0.415, 1.258, 13.196], [-0.417, 3.777, 13.522], [-8.371, 3.435, 14.572], [-10.131, 2.384, 13.783], [-4.215, 4.642, 13.612], [-2.813, 3.194, 14.497], [-2.565, 1.719, 15.903], [-0.99, 4.171, 15.401], [-5.524, 1.463, 15.415], [-3.821, 4.302, 16.274], [-8.165, 1.829, 16.039], [-6.573, 4.063, 15.662], [-11.04, 1.818, 16.43], [-9.528, 4.343, 15.989], [-3.981, 2.461, 18.19], [-2.359, 5.287, 18.294], [-6.66, 2.748, 18.177], [-5.449, 5.251, 18.223], [-9.481, 2.647, 18.381], [-8.147, 5.127, 18.202], [-1.315, 2.794, 18.197], [-10.978, 5.011, 18.286], [-2.501, 1.724, 20.673], [-1.086, 4.247, 20.673], [-5.33, 1.724, 20.673], [-3.916, 4.247, 20.673], [-8.16, 1.724, 20.673], [-6.745, 4.247, 20.673], [-10.989, 1.724, 20.673], [-9.574, 4.247, 20.673], [-3.916, 2.565, 22.986], [-2.501, 5.088, 22.986], [-6.745, 2.565, 22.986], [-5.33, 5.088, 22.986], [-9.574, 2.565, 22.986], [-8.16, 5.088, 22.986], [-1.086, 2.565, 22.986], [-10.989, 5.088, 22.986]]}, "structure_relaxed_by_DFT": {"cell_angstrom": [[0.0, 5.045, 0.0], [-11.317, 0.0, 0.0], [0.0, 0.0, 28.486]], "elements": ["O", "Hf", "Hf", "O", "O", "O", "O", "O", "O", "Hf", "Hf", "O", "O", "Hf", "Hf", "O", "O", "O", "O", "O", "O", "Hf", "Hf", "O", "O", "Hf", "Hf", "O", "O", "O", "O", "O", "O", "Hf", "Hf", "O", "O", "Hf", "Hf", "O", "O", "O", "O", "O", "O", "Hf", "Hf", "O", "Ti", "Ti", "Ti", "Ti", "Ti", "Ti", "Ti", "Ti", "Ti", "Ti", "Ti", "Ti", "Ti", "Ti", "Ti", "Ti", "Ti", "Ti", "Ti", "Ti", "Ti", "Ti", "Ti", "Ti", "Ti", "Ti", "Ti", "Ti", "Ti", "Ti", "Ti", "Ti"], "positions_angstrom": [[-1.118, 0.884, 5.508], [-11.105, 2.067, 6.302], [-5.376, 0.134, 6.146], [-6.917, 1.157, 5.5], [-3.79, 1.349, 6.277], [-3.675, 3.916, 6.505], [-9.489, 0.938, 6.467], [-9.478, 3.449, 6.583], [-6.132, 3.438, 6.861], [-7.842, 2.287, 6.874], [-2.191, 0.112, 7.008], [-0.951, 3.43, 7.223], [-5.636, 0.897, 7.959], [-4.301, 2.605, 7.928], [-9.731, 4.888, 8.193], [-0.27, 0.979, 8.012], [-8.145, 1.214, 8.583], [-8.065, 3.75, 8.79], [-2.804, 1.268, 8.686], [-2.764, 3.77, 8.994], [-10.512, 3.242, 9.258], [-1.077, 2.526, 9.221], [-6.578, 0.004, 9.523], [-5.469, 3.215, 9.529], [-9.955, 0.722, 10.204], [-8.806, 2.482, 10.307], [-2.967, 0.036, 10.537], [-4.852, 0.753, 10.531], [-1.301, 1.214, 10.753], [-1.236, 3.743, 11.067], [-7.302, 1.242, 11.042], [-7.162, 3.77, 11.307], [-3.748, 3.418, 11.824], [-5.599, 2.436, 11.566], [-10.99, -0.048, 11.764], [-9.695, 3.338, 11.926], [-3.022, 0.822, 12.537], [-1.907, 2.541, 12.658], [-7.537, 4.888, 13.039], [-9.273, 0.77, 12.875], [-5.748, 0.976, 13.117], [-5.912, 3.402, 13.607], [-0.375, 1.328, 13.039], [-0.401, 3.85, 13.522], [-8.399, 3.548, 14.541], [-10.163, 2.413, 13.811], [-4.238, 4.667, 13.633], [-2.818, 3.275, 14.483], [-2.556, 1.805, 15.942], [-1.014, 4.24, 15.424], [-5.58, 1.712, 15.148], [-3.826, 4.428, 16.293], [-8.153, 1.909, 16.059], [-6.598, 4.281, 15.762], [-11.012, 1.921, 16.435], [-9.556, 4.414, 16.016], [-3.959, 2.585, 18.221], [-2.354, 5.376, 18.28], [-6.607, 2.897, 18.15], [-5.464, 5.423, 18.192], [-9.451, 2.755, 18.376], [-8.153, 5.225, 18.225], [-1.284, 2.863, 18.254], [-10.976, 5.093, 18.272], [-2.491, 1.843, 20.672], [-1.077, 4.365, 20.672], [-5.32, 1.843, 20.672], [-3.906, 4.365, 20.672], [-8.15, 1.843, 20.672], [-6.735, 4.365, 20.672], [-10.979, 1.843, 20.672], [-9.564, 4.365, 20.672], [-3.906, 2.684, 22.985], [-2.491, 5.206, 22.985], [-6.735, 2.684, 22.985], [-5.32, 5.206, 22.985], [-9.564, 2.684, 22.985], [-8.15, 5.206, 22.985], [-1.077, 2.684, 22.985], [-10.979, 5.206, 22.985]]}, "notes_on_the_results": {"warnings": ["The ceramic's top, from which the height is taken, is at its highest O, and 0.25 Å above the bare face's. Of the atoms in its outer 1 Å, 3 of 5 O have risen by 0.20 to 0.28 Å, 2 of 2 Hf have risen by 0.17 Å and 1 of 5 O has sunk by 0.27 Å. The rest have kept their heights within 0.1 Å.", "By PET-MAD's energies of known phases, these two would react, by 0.09 eV an atom. This is their contact before any new phase has grown."]}, "run_times": ["search of a film's placings with PET-MAD (80 atoms): 114 s on 16 vCPUs (AMD EPYC).", "r²SCAN+rVV10 relaxation of a slab, 5 runs (32 to 80 atoms): 92 to 604 s each on 16 vCPUs (AMD EPYC, Intel Xeon).", "r²SCAN+rVV10 levels of a slab (80 atoms): 59 s on 16 vCPUs (Intel Xeon)."]}